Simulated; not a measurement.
{"formula": "SiO2", "space_group": "C222_1", "property": "electric field gradients and quadrupole couplings", "method": {"name": "r²SCAN", "program": "dft", "known_error": "In our tests on 74 crystals, 83 quadrupole couplings of various elements lay typically 10% from the measured ones, and within 25% four times in five, though small ones can be far off."}, "notes": ["The gradients are for atoms at rest. Vzz is the tensor's principal value of largest size. A coupling is the size of eQVzz/h, for the isotope's tabulated quadrupole moment Q (Stone, IAEA, INDC(NDS)-0833, 2021). A site's number counts its element's sites in the structure's order.", "The remaining notes are on the crystal's structure and ground state.", "The gap in r²SCAN is typically 20 to 30% too narrow, by our tests."], "caution": "The crystal's structure or ground state is in some doubt; see the notes after the results.", "structure": {"cell": {"a": 4.933, "b": 8.82, "c": 8.209}, "sites": [["Si", "8c", 0.0906, 0.1639, 0.4372], ["O", "4a", 0.809, 0, 0], ["O", "4b", 0, 0.1542, 0.25], ["O", "8c", 0.161, 0.2181, 0.9515]], "relaxed_in": "r²SCAN", "starting_structure": "a calculated one from the Materials Project"}, "values": {"sites": {"Si": {"Vzz_1e21_V_per_m2": 0.34, "asymmetry": 0.39}, "O1": {"Vzz_1e21_V_per_m2": 9.09, "asymmetry": 0.2, "Vzz_axis": "at 18° to its shortest bond (to Si)", "isotope": "17O", "quadrupole_coupling_size_MHz": 5.63, "highest_NQR_line_MHz": 1.68}, "O2": {"Vzz_1e21_V_per_m2": 10.0, "asymmetry": 0.03, "Vzz_axis": "towards a neighbouring Si", "isotope": "17O", "quadrupole_coupling_size_MHz": 6.2, "highest_NQR_line_MHz": 1.86}, "O3": {"Vzz_1e21_V_per_m2": 9.12, "asymmetry": 0.19, "isotope": "17O", "quadrupole_coupling_size_MHz": 5.65, "highest_NQR_line_MHz": 1.68}}}, "ground_state": {"method": "r²SCAN", "program": "dft", "energy_above_hull_meV_per_atom": 9, "magnetic_order": "none"}, "notes_on_the_results": {"notes": ["By Löwdin's projections, O1's p orbital along the axis of Vzz holds 1.59 electrons, and the two across it 1.82 each on average; O2's p orbital along the axis of Vzz holds 1.60 electrons, and the two across it 1.83 each on average; O3's p orbital along the axis of Vzz holds 1.59 electrons, and the two across it 1.82 each on average. These counts move charge from anions to cations, so they compare only between sites with like neighbours, and to about 0.03 electron. In our tests such counts followed large changes of a gradient, but not always those of about 10%.", "The remaining notes are on the crystal's structure and ground state.", "The crystal's relaxation began in space group P2_1 with 12 atoms in the primitive cell, and ended within 0.03 Å of the higher symmetry of space group C222_1.", "The crystal lies 9 meV per atom above another structure of this formula, a measured one (COD 9005017) in space group P3_221."]}, "run_times": {"this_property": ["r²SCAN single point with electric field gradients (12 atoms, 256 k-points): 15 s on 4 vCPUs (AMD EPYC).", "r²SCAN single point (12 atoms, 256 k-points): 27 s on 4 vCPUs (AMD EPYC).", "Together these used 2.8 vCPU-minutes."]}}